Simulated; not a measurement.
{"formula": "Co4Nb2O9", "space_group": "P-3c1", "property": "a calculation that gave no result", "of": "the electronic and static permittivities, Born charges and optical vibrations at Γ", "method": {"name": "the dielectric response, starting from the crystal as relaxed in r²SCAN+D4", "program": "our DFT code", "in_general": "Perturbation theory gives the electronic permittivity and, except in most magnets, the Born charges. Where it can't take the ground state's functional, another stands in. Harmonic vibrations give the ions' part. Against measurements, r²SCAN's electronic permittivity was typically 5% off (HSE06's 2%), at worst 31% high or 66% low, and the top frequency 3%. Across 120 crystals, r²SCAN's static permittivity was typically 4% off below 20, and 21% above. Our DFT code gives the electrons' response and force constants. A repeat uses VASP. Our own scripts take slopes where runs give only forces or Berry phases, impose symmetry and sum rules, find the modes, and apply Gonze and Lee's formulas."}, "notes": ["Its times may leave out other runs that it had begun."], "structure": {"cell": {"a": 5.13, "c": 14.066}, "sites": [["Co", "4d", "1/3", "2/3", 0.0149], ["Co", "4d", "1/3", "2/3", 0.3075], ["Nb", "4c", 0, 0, 0.1418], ["O", "6f", 0.2916, 0, 0.25], ["O", "12g", 0.0212, 0.3441, 0.9164]], "relaxed_in": "r²SCAN+D4", "starting_structure": "a measured one from the Crystallography Open Database"}, "notes_on_the_results": {"notes": ["It was stopped before it finished."]}, "run_times": {"this_calculation": ["Our DFT code, r²SCAN+D4 single point with Berry-phase polarisation, 46 runs (60 atoms, 120 k-points, spin-polarised): 17 to 88 min each on 32 vCPUs, summing to 23 h.", "Our DFT code, r²SCAN+D4 single point with Berry-phase polarisation, with its SCF unconverged, 2 runs (60 atoms, 120 k-points, spin-polarised): 17 to 19 min each on 32 vCPUs (AMD EPYC).", "Our DFT code, r²SCAN+D4 finite-difference Γ-point phonons with their ground state (60 atoms, 36 k-points, spin-polarised): 4.9 h on 16 vCPUs (AMD EPYC).", "Our DFT code, PBEsol+U single point, 3 runs (60 atoms, spin-polarised): from 17 s (16 k-points) to 33 s (60 k-points) on 16 vCPUs, summing to 71 s.", "Our DFT code, HSE06 single point (60 atoms, 16 k-points, spin-polarised): 3.0 min on 16 vCPUs (AMD EPYC).", "Our DFT code, PBEsol+U search for the lowest filling of the orbitals (60 atoms, 6 k-points, spin-polarised, light settings): 4.2 min on 16 vCPUs (Intel Xeon).", "Our DFT code, HSE06 DFPT permittivity and Born charges with their ground state, unfinished (60 atoms, 16 k-points, spin-polarised): 20 h on 32 vCPUs (AMD EPYC).", "Our DFT code, PBEsol+U relaxation (60 atoms, 16 k-points, spin-polarised, 6 steps): 41 s on 16 vCPUs (AMD EPYC).", "Our DFT code, PBEsol+U single point with band energies, 3 runs (60 atoms, 60 k-points, spin-polarised): from 36 s (bands at 15 k-points) to 70 s (bands at 56 k-points) on 16 vCPUs (AMD EPYC), summing to 2.5 min.", "Our DFT code, PBEsol+U DFPT Γ-point phonons, permittivity and Born charges with their ground state (60 atoms, 24 k-points, 64-point k-mesh for the field's response in a reduced basis, spin-polarised): 5.0 h on 32 vCPUs (AMD EPYC).", "Together these used 1639 vCPU-hours."]}}